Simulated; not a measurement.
{"formula": "VBO4", "space_group": "I-4", "property": "quasiparticle band gap", "method": {"name": "G₀W₀ from r²SCAN with the DFT code's correction for the incomplete basis, without phonons or spin–orbit coupling", "program": "The DFT code, with the basis correction from", "known_error": "In our tests on 28 compounds of Ti, V or Cr, G₀W₀ from r²SCAN with the basis correction and the self-energy's diagonal alone missed 9 measured band gaps by 0.3 eV on average (by 6% in the median) and by 0.9 at worst, and was too wide in 7 and too narrow in 2. It lay from 0.27 eV below to 2.61 eV above the 19 measured optical gaps, which excitons can lower, and differed from them by 32% in the median. Spin–orbit coupling was included in 24 of those tests."}, "notes": ["Excitons absorb light below this gap: by some tens of meV in a covalent semiconductor, by up to several tenths of an eV in an oxide, and by 1 to 4 eV where molecular ions or separate groups, such as NO₂⁻ or VO₄³⁻, hold them.", "Coordinates of k are in the reciprocal axes of the conventional cell."], "caution": "Some of these results are doubtful; see the notes after them.", "structure": {"cell": {"a": 4.823, "c": 7.226}, "sites": [["V", "2a", 0, 0, 0], ["B", "2c", 0, 0.5, 0.25], ["O", "8g", 0.0997, 0.2727, 0.1342]], "relaxed_in": "r²SCAN", "starting_structure": "a calculated one from the Materials Project"}, "values": {"band_gap_eV": 5.09, "gap_type": "direct, or nearly so", "valence_top_at": "Γ", "conduction_bottom_at": "Γ", "least_direct_gap_eV": 5.09, "numerical_error_eV": 0.25, "quasiparticle_weight_at_valence_top": 0.73, "quasiparticle_weight_at_conduction_bottom": 0.72, "gap_between_the_same_states_in_r²SCAN_eV": 3.31, "gap_between_the_same_states_with_bare_exchange_eV": 15.7}, "ground_state": {"method": "r²SCAN", "program": "dft", "energy_above_hull_meV_per_atom": 17, "band_gap_eV": 3.31, "magnetic_order": "none"}, "notes_on_the_results": {"notes": ["Other k-points, in another valley or along a flat band, lie so near an edge in energy that whether the gap is direct is too close to tell. Taken at face value, the valence band is 0.04 eV lower at a point near k = (0.08, 0.25, 0.13) than at Γ.", "On 64 k-points, with the screening and the empty bands cut off at 100 eV, G₀W₀'s gap is an unconverged 5.44 eV between the final edge states. Extrapolating the mesh, from 27 and 64 points, changes that by −0.02 eV. The DFT code's own correction for the incomplete basis, taken from two further runs on that finer mesh, one without it and one with it and with the program's own choice of bands and screening cutoff, changes it by −0.33 eV. The numerical error is about ±0.25 eV, mostly from the basis. The basis's share of that error isn't measured for this crystal, but is taken as 40% of the correction, and at least 0.25 eV.", "The compact d levels of V converge very slowly with the basis in GW, so where they form a band edge, the gap rests on the DFT code's correction for that basis, and may be off by a few tenths of an eV. Its accuracy isn't established for V, where the error may be larger.", "As is usual, this G₀W₀ takes only the self-energy's diagonal, and linearises the quasiparticle equation. The weights Z are from the runs without the basis correction.", "The DFT code gives the quasiparticle levels and their correction for the basis, and our own scripts extrapolate them in k-points and interpolate them onto a denser mesh of k-points.", "The remaining notes are on the crystal's structure and ground state.", "Learned potentials relaxed some other structures of this formula and put them higher, and DFT didn't calculate them, so one may still be lower."]}, "run_times": {"this_property": ["G₀W₀@r²SCAN quasiparticle energies with their ground state, 2 runs (6 atoms, 211 bands, 100 eV screening cutoff): 15 s (3×3×3 k-mesh) and 27 s (4×4×4 k-mesh) on 4 vCPUs (Intel Xeon).", "r²SCAN single point with band energies (6 atoms, 5×5×5 k-mesh, bands at 12 k-points): 9 s on 4 vCPUs (AMD EPYC 7R32).", "G₀W₀@r²SCAN quasiparticle energies without the basis correction, with their ground state (6 atoms, 4×4×4 k-mesh, 211 bands, 100 eV screening cutoff): 54 s on 4 vCPUs (Intel Xeon).", "G₀W₀@r²SCAN quasiparticle energies with the basis correction, with their ground state (6 atoms, 4×4×4 k-mesh, 148 bands, 101 eV screening cutoff): 55 s on 4 vCPUs (Intel Xeon).", "Together these used 11 vCPU-minutes."]}}